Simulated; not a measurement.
{"formula": "Cs3Pm2BiS6", "space_group": "C2/m", "property": "relaxed structure and formation energy", "method": {"name": "r²SCAN+rVV10", "program": "Our DFT code, and our DFT code for spin–orbit coupling"}, "notes": ["A learned potential took the relaxation's first steps, and DFT finished it. No distortion of lower symmetry was looked for, except any that an order of spins or orbitals brings, so the crystal may be unstable against one.", "The values with spin–orbit coupling rest on a further run, with no atom moved. All the others leave it out. In our tests on four compounds of Pb, formation energies lay 0.12 eV per atom below measured enthalpies on average without the coupling, and 0.03 below with it.", "The hull is built from a list of measured and predicted phases of these elements, in the same method. Most of those were relaxed by a learned potential and then loosely by DFT, which in a few left the potential's cell as it was.", "The density takes Pm's mass number as 145.", "A label such as Cs1 counts that element's sites, in the structure's order.", "The formation energy is relative to bcc Cs, double hcp Pm, rhombohedral Bi and orthorhombic S₈.", "Our list of phases has no other structure of this formula, so none was compared.", "Pm is calculated as trivalent, with its 4f electrons held in the core, so their moment and levels are left out. Its PAW file is pslibrary's, regenerated with an added f projector that was set by agreement with VASP.", "Promethium has no stable isotope, so this crystal is radioactive.", "The gap in r²SCAN+rVV10 is usually too narrow, but the 4f levels that are left out, above all Pr's and Tb's, can really lie inside a wide gap, and make the real one narrower still."], "values": {"formation_energy_eV_per_atom": -1.745, "energy_above_hull_meV_per_atom": 0, "band_gap_eV": 2.63, "gap_is_direct": false, "least_direct_gap_eV": 2.91, "density_g_per_cm3": 4.98, "volume_Å3_per_atom": 30.3, "magnetic_order_without_4f_moments": "none", "formation_energy_with_spin_orbit_eV_per_atom": -1.715, "band_gap_with_spin_orbit_eV": 2.59, "least_direct_gap_with_spin_orbit_eV": 2.61, "dimensions_of_bonding": 3, "is_polar": false, "nearest_neighbours_Å": {"Pm–S": 2.84, "Bi–S": 2.85, "Cs–S": 3.47}, "neighbours": {"Cs1": "6 S (2 at 3.47 and 4 at 3.48 Å)", "Cs2": "6 S (4 at 3.47 and 2 at 3.48 Å)", "Pm": "6 S at 2.84 Å [PmS₆ octahedron, angles 85 to 94°]", "Bi": "6 S (2 at 2.85 and 4 at 2.86 Å) [BiS₆ octahedron, angles 86 to 94°]", "S1": "2 Pm at 2.84 Å, 1 Bi at 2.85 Å and 3 Cs at 3.47 Å", "S2": "2 Pm at 2.84 Å, 1 Bi at 2.86 Å and 3 Cs (1 at 3.47 and 2 at 3.48 Å)"}, "lowest_mixture_of_other_formulas": [{"formula": "CsPmS2", "space_group": "P6_3/mmc", "share_of_atoms": 0.667, "formation_energy_eV_per_atom": -2.147, "structure_is_by_analogy": true}, {"formula": "CsBiS2", "space_group": "R-3m", "share_of_atoms": 0.333, "formation_energy_eV_per_atom": -0.935, "structure_is_by_analogy": true}], "energy_above_that_mixture_meV_per_atom": -2}, "structure": {"cell": {"a": 7.227, "b": 12.518, "c": 8.39, "beta": 106.69}, "sites": [["Cs", "2a", 0, 0, 0], ["Cs", "4g", 0, 0.3345, 0], ["Pm", "4h", 0, 0.1668, 0.5], ["Bi", "2d", 0, 0.5, 0.5], ["S", "4i", 0.228, 0, 0.6883], ["S", "8j", 0.2303, 0.3326, 0.6887]], "relaxed_in": "r²SCAN+rVV10", "before_relaxation": {"source": "a calculated one from the Alexandria database", "space_group": "C2/m", "cell": {"a": 7.318, "b": 12.674, "c": 8.436, "beta": 106.8}, "sites": [["Cs", "2a", 0, 0, 0], ["Cs", "4g", 0, 0.3345, 0], ["Pm", "4h", 0, 0.1668, 0.5], ["Bi", "2d", 0, 0.5, 0.5], ["S", "4i", 0.2265, 0, 0.6867], ["S", "8j", 0.2301, 0.3321, 0.6869]]}}, "notes_on_the_results": {"notes": ["The earlier builds can't add it with PAW files that hold 4f electrons in the core. The two runs' gaps are 2.59 eV with the coupling and 2.63 eV without it, and the gap that is given adds that change to the ground state's own.", "Through its 6 S, Pm shares edges with 3 Pm and 3 Bi. Through its 6 S, Bi shares edges with 6 Pm. That count leaves out Cs.", "Formation energies here have false steps from one lanthanide to the next. The energy above the hull mostly cancels these steps. These calculations overstate the lanthanides' contraction. In our r²SCAN tests against measured cells, insulators' volumes were typically 2% too large with Pr or Nd and 1 to 2% too small with Dy to Tm, against 0.5% too large with Y, La or Lu.", "No moments survive from a start with parallel spins.", "The band gap is indirect, from a point near k = (0.18, 0.29, −0.26) to the zone-boundary point k = (0, 1, 0). The least direct gap lies at the zone-boundary point k = (0.5, 0.5, −0.5). Here k is in the reciprocal axes of the conventional cell."], "on_the_method": {"known_error": "On compounds with a large volume per atom in our tests, it missed measured formation enthalpies by 0.06 eV per atom and volumes by 1.7% on average. Its competing phases and elements may have used any of our builds. Put on one zero, their energies agreed within 0.13 meV per atom in nine of ten, but about one magnetic run in fifty ended in another state."}}, "run_times": {"relaxation_and_ground_state": ["The learned potential PET-OMat, first guess at the structure, which DFT may not use (12 atoms): 8 s on 4 vCPUs (AMD EPYC).", "Our DFT code, r²SCAN+rVV10 single point (12 atoms, 30 k-points, spin-polarised): 31 s on 4 vCPUs (Intel Xeon).", "Our DFT code, r²SCAN+rVV10 single point (12 atoms, 100 k-points): 9 s on 16 vCPUs (Intel Xeon).", "Our DFT code, r²SCAN+rVV10 relaxation (12 atoms, 30 k-points, 4 steps): 9 s on 16 vCPUs (Intel Xeon).", "Our DFT code, r²SCAN+rVV10 single point with band energies, 3 runs (12 atoms, 30 k-points): from 11 s (bands at 51 k-points) to 15 s (bands at 64 k-points) on 16 vCPUs (Intel Xeon), summing to 39 s.", "Our DFT code, r²SCAN+rVV10 single point with band energies (12 atoms, 3×3×3 k-mesh, bands at 12 k-points): 21 s on 4 vCPUs (Intel Xeon).", "Our DFT code, r²SCAN+rVV10+SOC single point with band energies (12 atoms, 3×3×3 k-mesh, bands at 12 k-points, with a search for the band edges over many further k-points): 3.9 min on 4 vCPUs (Intel Xeon).", "Together these used 35 vCPU-minutes."]}}